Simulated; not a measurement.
{"formula": "Th3Al2", "space_group": "P4/mbm", "property": "electric field gradients and quadrupole couplings", "method": {"name": "r²SCAN", "program": "dft", "known_error": "In our tests on 74 crystals, 83 quadrupole couplings of various elements lay typically 10% from the measured ones, and within 25% four times in five, though small ones can be far off."}, "notes": ["The gradients are for atoms at rest. Vzz is the tensor's principal value of largest size. A coupling is the size of eQVzz/h, for the isotope's tabulated quadrupole moment Q (Stone, IAEA, INDC(NDS)-0833, 2021). A site's number counts its element's sites in the structure's order.", "Spin–orbit coupling is left out, which can move the gradients at and beside Th. In our tests it moved some heavy elements' by next to nothing, and Bi's in Bi₂Se₃ by over half.", "We haven't compared a gradient at Th1 and Th2 with measurement, so the known error doesn't cover it.", "The remaining notes are on the crystal's structure and ground state.", "A real form can lie above another if it is made at high pressure or temperature. DFT can also misrank two forms, as r²SCAN puts rutile above anatase, and hcp Co above bcc."], "caution": "Some of these results are doubtful; see the notes after them.", "values": {"sites": {"Th1": {"Vzz_1e21_V_per_m2": 32.8, "asymmetry": 0.0, "isotope": "229Th", "quadrupole_coupling_size_MHz": 2466, "highest_NQR_line_MHz": 740}, "Th2": {"Vzz_1e21_V_per_m2": 23.3, "asymmetry": 0.98, "isotope": "229Th", "quadrupole_coupling_size_MHz": 1749, "highest_NQR_line_MHz": 464}, "Al": {"Vzz_1e21_V_per_m2": 1.79, "asymmetry": 0.06, "Vzz_axis": "along c", "isotope": "27Al", "quadrupole_coupling_size_MHz": 6.35, "highest_NQR_line_MHz": 1.9}}}, "structure": {"cell": {"a": 8.6, "c": 3.721}, "sites": [["Th", "2a", 0, 0, 0], ["Th", "4h", 0.1819, 0.6819, 0.5], ["Al", "4g", 0.3879, 0.8879, 0]], "relaxed_in": "r²SCAN", "starting_structure": "a calculated one from the Materials Project"}, "ground_state": {"method": "r²SCAN", "program": "dft", "energy_above_hull_meV_per_atom": 54, "magnetic_order": "none"}, "notes_on_the_results": {"notes": ["By Löwdin's projections, Al's p orbital along the axis of Vzz holds 0.68 electrons, and the two across it 0.76 each on average. These counts move charge from anions to cations, so they compare only between sites with like neighbours, and to about 0.03 electron. In our tests an imbalance of under 0.2 electron followed the gradient poorly.", "At Th1 and Th2, a coarser mesh of k-points may change the gradient by up to a quarter, or by 0.04 × 10²¹ V/m² where it is small.", "Where the asymmetry is near 1, Vzz's sign and axis say little.", "The remaining notes are on the crystal's structure and ground state.", "Another structure of this formula, one built by analogy with a form of Zr₃Al₂, in space group P4_2/mnm, lies 18 meV per atom below the crystal."]}, "run_times": {"this_property": ["r²SCAN single point with electric field gradients, 2 runs (10 atoms): 10 s (704 k-points) and 13 s (1,408 k-points) on 16 vCPUs (AMD EPYC).", "r²SCAN single point (10 atoms, 350 k-points): 22 s on 4 vCPUs (AMD EPYC).", "Together these used 7.6 vCPU-minutes."]}}